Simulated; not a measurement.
{"property": "capture of carriers at a defect's level", "host": "silicon", "formula": "Si", "space_group": "Fd-3m", "defect": "an interstitial Ir", "symbol": "Ir_i", "level": "(0/-1)", "series": ["Capture at the levels of Ir_i in silicon", "Capture at the (0/-1) level of Ir_i in silicon, alone and with a neighbouring defect", "Capture at the (0/-1) level of interstitials in silicon", "Capture at the (0/-1) level of interstitial Ir, in several hosts"], "method": "Every value is calculated by DFT, and not measured, in our plane-wave PAW DFT code. Each is under its method's name: the screened hybrid HSE06; DD-r²SCAN, which is r²SCAN with a share of 1/ε∞ = 0.089 of unscreened exact exchange; the middle-range hybrid HISS; or plain r²SCAN, whose gap is too narrow. The cell has 216 sites, on r²SCAN's lattice, with a shifted 2×2×2 k-mesh and smooth cutoffs centred on 330 eV (HSE06 and HISS) and 570 eV (DD-r²SCAN and r²SCAN). Each charge's start came from a search of many sites, shapes and spins in r²SCAN and HSE06. HSE06 relaxed those starts. To find two states that a downhill path joins, one charge's structure is then given the other charge and relaxed. Each method relaxed both states at those spins, and followed each along the line through the minima, with closed shells kept unpolarised. Lower electronic states were searched for at both minima's structures, and not at the other points. The points take a looser SCF tolerance than the default, which moved a test's energy by under 0.2 meV. Where the carrier leaves its orbital on the defect, the difference of the two curves is extended as a straight line. Levels have Kumagai and Oba's correction (Phys. Rev. B 89, 195205), and count from that method's own band edges. Cross-sections follow Alkauskas, Yan and Van de Walle (Phys. Rev. B 90, 075202), on each method's anharmonic curves. All take HSE06's electron–phonon coupling with the bands within 26 meV of the edge, uncorrected for the cell's charge, and a point charge's Sommerfeld factor at HSE06's harmonic mean mass. That analysis is by our own code. There is no spin–orbit coupling, dispersion term, vibrational entropy or narrowing of the gap by vibrations.", "lab_check": {"result": "This kind missed most of the marks that were set before it was compared with measurements. Only its levels passed. The figures are HSE06's, mostly for Si, Ge and GaN, and no gate oxide or silicon nitride was checked.", "levels": "Passed in HSE06 and DD-r²SCAN, and missed in the other two. 55 of 57 were found, and missed by 0.13 eV on average (10% of the gap), and by up to 0.67. DD-r²SCAN's missed by 0.13, HISS's by 0.18 and r²SCAN's by 0.28. Differences within a host missed by 0.14 eV, which is 90% of their mean size, though those over 0.2 eV had the right sign in 93% of pairs. The only three in oxides (Ga₂O₃ and ZnO) were all about 0.4 eV too shallow (34 to 71% of their depth). HSE06's gaps of GaN and AlN are 8% too narrow, and the other hybrids' 5 to 16% too wide. Oxides' gaps may be further off.", "relaxation_energies": "Missed. 20 were too large by 0.17 eV on average (53% of the measured mean), as an offset and not a factor, and the other hybrids' were larger still. In GaN about 0.07 eV of that comes from how the measured ones are defined. Changes within a host were good to 28%, and those over 0.1 eV had the right sign in 96% of pairs. Ten phonon energies were 37% too low, largely as they leave out the ions beyond the cell.", "light": "Missed. All 16 energies were too low, by 0.45 eV on average (17%; DD-r²SCAN's missed by 12% and HISS's by 11%) and by up to 1.3 in ZnO, though changes over 0.2 eV within a host all had the right sign. Ten widths in GaN were within 11% on average, but their order was unreliable.", "cross_sections": "Missed badly. 30 of 44 got a value. The 16 that release under three times their relaxation energy were off by a median factor of 10, and by up to 10⁵. The other 14 were off by a median factor of about 6,000, and by up to 10¹⁰ or more, nearly all too low, as were all 7 at attractive centres.", "barriers": "Missed. The cross-sections' own had a value for only 11, which missed by 0.02 eV on average, or as much as their size. Of the 16 classical barriers on the curves, 8 were under 0.1 eV, and the rest were 0.12 to 2.3 eV. So a high barrier or a small cross-section here doesn't show that the real capture is slow."}, "known_error": "A random sample, of 69 levels of 25 defects, was repeated in HSE06 in a cell about twice as large, at one k-point. In gaps over 2 eV the levels moved by 0.3% of the gap on average, the relaxation energies by 1.5% of their mean and the barriers by 5% of theirs. In narrower gaps those were 1.3%, 7% and 27%, the last mostly in a few cases. Cross-sections typically moved under twofold, but at worst by over 10⁵ (in Ge). By the later, fuller set of those repeats, about one in nine distances between the minima, and one in seven Huang–Rhys factors, moved by 10% or more. Searching 26 crossings in all coordinates changed their barriers by about 20% of their mean, and lowered 5 by over 0.1 eV. In a small cell, VASP's HSE06 repeated 172 sums of the two relaxation energies to 0.3% of their mean in the wider gaps, and to 0.5% in the narrower. In one more it ended in another electronic state, and was 55% higher. A barrier that rests on an extended curve is rough. Searching 47 defects again, with three times the random moves, found a state that was over 0.1 eV lower at 5 of their 154 stable charges (3%), all in oxides.", "definitions": "Q is the mass-weighted distance along the straight line from the higher charge's minimum (x = 0) to the lower's (x = 1). A charge's relaxation energy is its energy at the other's structure above its own minimum. Its phonon energy is from the cell's curvature along Q about that minimum, and its Huang–Rhys factor counts the phonons in its relaxation. A barrier on the curves is the least classical energy at which the two states meet, with the carrier at its band's edge. Tunnelling or a crossing off the line can make a real activation energy far lower, and a repulsive centre's field adds to it. Marcus's is (released − λ)²/4λ, for the mean relaxation energy λ, where the two are within twofold. A capture is inverted if it releases more than the final charge's relaxation energy. Light's energies are vertical ones, between the level and that band's edge. They're given where they lie in the gap and both charges keep the carrier on the defect, and don't show that it glows. A width is at half height, for a Gaussian. It takes one vibration along the line for all those in the cell, and so is narrower than they would give wherever soft and stiff ones both take part. A cross-section is for direct capture by many phonons alone, into one final structure, and is the coefficient over √(3kT/m), with the density-of-states mass. It leaves out capture through excited or hydrogen-like states, other vibrations, Auger capture and light, so a real one can be far larger. The carrier is taken to be in its band, though many oxides trap holes by themselves. A host's atom between the sites, with an empty site beside it, has sometimes just swung aside by about 1 Å, with its bonds whole. A small v is a vacancy.", "notes_with_values_in_HSE06_unless_they_name_another_method": ["Some of these results are doubtful; see the notes after them."], "band_gap_eV": {"HSE06": 1.14, "DD-r²SCAN": 1.15, "HISS": 1.42, "r²SCAN": 0.77}, "level_above_valence_band_eV": {"HSE06": 0.63, "DD-r²SCAN": 0.61, "HISS": 0.91, "r²SCAN": 0.39}, "distance_between_the_minima_u½Å": {"HSE06": 3.84, "DD-r²SCAN": 3.9, "HISS": 3.87, "r²SCAN": 3.91}, "longest_move_of_an_atom_Å": {"HSE06": 0.25, "DD-r²SCAN": 0.25, "HISS": 0.25, "r²SCAN": 0.25}, "states": [{"charge": 0, "net_spin_μB": 1, "structure_in_HSE06": "One Ir lies between the sites, with 6 Si at 2.32 to 2.45 Å.", "relaxation_energy_eV": {"HSE06": 0.19, "DD-r²SCAN": 0.18, "HISS": 0.23, "r²SCAN": 0.13}, "phonon_energy_meV": {"HSE06": 11, "DD-r²SCAN": 11, "HISS": 12, "r²SCAN": 10}, "Huang_Rhys_factor": {"HSE06": 17.0, "DD-r²SCAN": 17.0, "HISS": 19.0, "r²SCAN": 13.0}}, {"charge": -1, "net_spin_μB": 0, "structure_in_HSE06": "One Ir lies between the sites, with 7 Si at 2.37 to 2.96 Å.", "relaxation_energy_eV": {"HSE06": 0.19, "DD-r²SCAN": 0.19, "HISS": 0.2, "r²SCAN": 0.16}, "phonon_energy_meV": {"HSE06": 11, "DD-r²SCAN": 10, "HISS": 11, "r²SCAN": 10}, "Huang_Rhys_factor": {"HSE06": 18.0, "DD-r²SCAN": 18.0, "HISS": 18.0, "r²SCAN": 17.0}}], "electron_capture": {"reaction": "Ir_i(0) + e⁻ → Ir_i(-1)", "centre": "neutral", "energy_released_eV": {"HSE06": 0.51, "DD-r²SCAN": 0.54, "HISS": 0.51, "r²SCAN": 0.38}, "barrier_on_the_curves_eV": {"HSE06": 0.28, "DD-r²SCAN": 0.44, "HISS": 0.32, "r²SCAN": 0.12}, "Marcus's_barrier_eV": {"HSE06": 0.13, "DD-r²SCAN": 0.17, "HISS": 0.1, "r²SCAN": 0.09}, "emitted_light_eV": {"HSE06": 0.31, "DD-r²SCAN": 0.35, "HISS": 0.31, "r²SCAN": 0.21}, "its_width_at_0_K_eV": {"HSE06": 0.1, "DD-r²SCAN": 0.1, "HISS": 0.1, "r²SCAN": 0.09}, "absorbed_light_that_frees_the_carrier_eV": {"HSE06": 0.7, "DD-r²SCAN": 0.72, "HISS": 0.75, "r²SCAN": 0.5}, "direct_multiphonon_cross_section_at_300_K_cm²": {"HSE06": 4.2e-18, "DD-r²SCAN": 1.4e-19, "HISS": 1.9e-18, "r²SCAN": 2.9e-16}, "its_range_among_the_hybrids_in_decades": 1.5, "in_HSE06": {"coupling_eV_per_u½Å": 0.014, "coupling_taken_at": "Ir_i(0)", "Sommerfeld_factor_at_300_K": 1.0, "coefficient_at_300_K_cm³_per_s": 8.8e-11, "cross_section_cm²": {"150 K": 3.7e-20, "450 K": 3.9e-17}, "its_activation_energy_near_300_K_eV": 0.16}}, "hole_capture": {"reaction": "Ir_i(-1) + h⁺ → Ir_i(0)", "centre": "attractive", "energy_released_eV": {"HSE06": 0.63, "DD-r²SCAN": 0.61, "HISS": 0.91, "r²SCAN": 0.39}, "barrier_rests_on_an_extended_curve_in": "HSE06, DD-r²SCAN and HISS", "barrier_on_the_curves_eV": {"HSE06": 0.37, "DD-r²SCAN": 0.38, "HISS": 0.6, "r²SCAN": "not found, as the level stops moving"}, "Marcus's_barrier_eV": {"HSE06": 0.25, "DD-r²SCAN": 0.24, "HISS": 0.55, "r²SCAN": 0.11}, "emitted_light_eV": {"HSE06": 0.44, "DD-r²SCAN": 0.43, "HISS": 0.68, "r²SCAN": 0.27}, "its_width_at_0_K_eV": {"HSE06": 0.09, "DD-r²SCAN": 0.09, "HISS": 0.11}, "absorbed_light_that_frees_the_carrier_eV": {"HSE06": 0.83, "DD-r²SCAN": 0.8, "HISS": 1.11, "r²SCAN": 0.56}, "doubts_on_the_cross_section": "In HSE06 the capture releases over three times its relaxation energy, where one vibration gives far too little, and other routes usually take over. An attractive centre often captures much faster through its hydrogen-like states.", "direct_multiphonon_cross_section_at_300_K_cm²": {"HSE06": 3.3e-18, "DD-r²SCAN": 2.7e-18, "HISS": 1.6e-21}, "its_range_among_the_hybrids_in_decades": 3.3, "in_HSE06": {"coupling_eV_per_u½Å": 0.014, "coupling_taken_at": "Ir_i(0)", "Sommerfeld_factor_at_300_K": 6.9, "coefficient_at_300_K_cm³_per_s": 5.2e-11, "cross_section_cm²": {"150 K": 2.1e-21, "450 K": 8.3e-17}, "its_activation_energy_near_300_K_eV": 0.24}}, "agreement_between_methods": {"the_level_lies": {"in the gap's upper half": "HSE06, DD-r²SCAN, HISS and r²SCAN"}, "the_lower_barrier_on_the_curves_is": {"the electron's": "HSE06 and HISS", "the hole's": "DD-r²SCAN"}, "the_electron's_capture_is": {"inverted": "HSE06, DD-r²SCAN, HISS and r²SCAN"}, "the_hole's_capture_is": {"inverted": "HSE06, DD-r²SCAN, HISS and r²SCAN"}, "range_of_λ_among_the_hybrids_as_percent_of_its_mean": 16}, "atoms_in_HSE06": {"orbital_that_takes_the_carrier": "By Löwdin's projections at x = 0.5 and one k-point, which can make like atoms differ, it has 19% on Ir1 (mostly d), 18% on Si1 (mostly p), 12% on Si4 (mostly p) and 5% on Si3 (mostly p), and 7% on the half of the atoms that is furthest from the defect.", "bonds_and_near_distances_that_change_most_Å_from_0_to_-1": ["Si7–Ir1 3.251 → 2.964", "Si1–Si2 2.611 → 2.459", "Si3–Si1 2.611 → 2.458", "Si1–Ir1 2.323 → 2.427", "Si3–Si6 2.388 → 2.459", "Si5–Si2 2.388 → 2.458"], "columns": "atom | place at x = 0, in Å from the defect's middle | move to x = 1, in Å | moments at x = 0 and 1, in μB", "nearest_atoms": ["Ir1 | 0.00 0.00 0.00 | 0.11 -0.19 -0.11 | 0.21 0.00", "Si1 | 0.49 2.21 -0.50 | 0.02 -0.05 -0.02 | 0.17 0.00", "Si2 | 2.05 0.70 0.95 | -0.04 0.11 -0.06 | 0.04 0.00", "Si3 | -0.95 0.70 -2.05 | 0.06 0.11 0.04 | 0.04 0.00", "Si4 | -0.84 -2.07 0.84 | -0.05 -0.03 0.05 | 0.11 0.00", "Si5 | 0.55 -0.57 2.31 | -0.04 -0.03 -0.06 | 0.03 0.00", "Si6 | -2.31 -0.57 -0.55 | 0.06 -0.03 0.04 | 0.03 0.00", "Si7 | 1.85 -1.94 -1.85 | -0.03 0.03 0.03 | 0.00 0.00"]}, "curves_in_HSE06": {"columns": "x | Q in u½Å | the cell's energy in eV above its own minimum, of Ir_i(0) | of Ir_i(-1). Brackets mark a point that the curve leaves out, as one charge's electrons are changing their state there or before it, and a dash one that wasn't obtained.", "points": ["-3.00 | -11.50 | 2.600 | (3.284)", "-2.27 | -8.72 | 1.421 | 2.074", "-1.56 | -5.98 | 0.627 | 1.217", "-0.81 | -3.12 | 0.158 | 0.608", "0.00 | 0.00 | 0.000 | 0.194", "0.25 | 0.96 | 0.013 | 0.111", "0.50 | 1.92 | 0.052 | 0.050", "0.75 | 2.88 | 0.113 | 0.013", "1.00 | 3.84 | 0.192 | 0.000", "1.83 | 7.02 | (0.319) | 0.152", "2.63 | 10.09 | – | 0.642", "3.31 | 12.70 | – | 1.508", "3.83 | 14.71 | – | 2.707"]}, "host_crystal": {"primitive_cell_Å": ["0.0000 2.7221 -2.7221", "-2.7221 -2.7221 0.0000", "0.0000 2.7221 2.7221"], "supercell_matrix": [[-3, -6, -3], [-3, 0, 3], [-3, 0, -3]], "nearest_image_Å": 16.3, "means_over_directions_in_HSE06": {"optical_permittivity": 11.22, "static_permittivity": 11.2}, "masses_of_one_band_and_valley_in_HSE06": {"electron": {"density_of_states": 0.32, "harmonic_mean": 0.26}, "hole": {"density_of_states": 0.57, "harmonic_mean": 0.22}}}, "notes_on_the_results": {"notes_with_values_in_HSE06_unless_they_name_another_method": ["In r²SCAN the level stops moving along the line before it reaches the valence band. An excited state, which an extended curve may follow, or other motions could still take it there, so this doesn't show that holes are captured slowly.", "In r²SCAN the carrier changes its orbital on the defect between the minima. The curves keep to one orbital, so barriers beyond that change are less sure."]}, "run_times": ["HSE06 relaxation and search for lower electronic states in our DFT code, 3 runs (217 atoms): 28 to 39 s each on one H200.", "HSE06 in our DFT code: both charges' relaxations, the points of both curves, and the searches for lower electronic states (217 atoms): 262 s on one H200.", "HSE06 relaxation of the perfect supercell, and band edges in the primitive cell, in our DFT code (216 atoms): 14 s on one H100.", "HSE06 electron–phonon couplings with the band edges in our DFT code (217 atoms): 157 s on one H200.", "DD-r²SCAN in our DFT code: both charges' relaxations, the points of both curves, and the searches for lower electronic states (217 atoms): 861 s on one H200.", "DD-r²SCAN relaxation of the perfect supercell, and band edges in the primitive cell, in our DFT code (216 atoms): 26 s on one H200.", "HISS in our DFT code: both charges' relaxations, the points of both curves, and the searches for lower electronic states (217 atoms): 312 s on one H200.", "HISS relaxation of the perfect supercell, and band edges in the primitive cell, in our DFT code (216 atoms): 37 s on one H200.", "r²SCAN in our DFT code: both charges' relaxations, the points of both curves, and the searches for lower electronic states (217 atoms): 2,576 s on 32 vCPUs (AMD EPYC).", "r²SCAN relaxation of the perfect supercell, and band edges in the primitive cell, in our DFT code (216 atoms): 57 s on 32 vCPUs (AMD EPYC)."]}